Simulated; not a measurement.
{"formula": "C", "space_group": "Fd-3m", "property": "point defect", "of": {"defect": "interstitial N"}, "method": {"name": "r²SCAN supercell at one k-point, searched from several starting structures in PBEsol, corrected for its size, and set against HSE06's band edges, with the energies of the states that are stable or nearly so from a larger supercell of 280 atoms", "program": "VASP 6.6.1, with our DFT code for the band edges and the permittivity, and pydefect 0.10.1 for the correction", "known_error": "This sort of defect wasn't checked systematically, but donors' levels deeper than 0.1 eV were 0.4 eV from measured ones on average, and anion vacancies' 0.6 eV; formation energies were 0.5 eV off for Schottky and Frenkel pairs, nearly all in halides, and a like calculation of neutral oxygen vacancies was 0.8 eV off; those tests had no larger supercell."}, "notes": ["N₂ is taken as no richer than at 1000 K and 1 bar, and all else is at 0 K.", "The remaining notes are on the crystal's structure and ground state.", "A real form can lie above another if it is made at high pressure or temperature. DFT can also misrank two forms, as r²SCAN puts rutile above anatase, and hcp Co above bcc.", "The gap in r²SCAN is typically 20 to 30% too narrow, by our tests."], "caution": "Some of these results are doubtful; see the notes after them.", "values": {"host_band_gap_eV": 5.3, "stable_charges": [1, 0, -1], "transition_levels": [{"charges": "+1/0", "above_valence_band_eV": 0.75, "below_conduction_band_eV": 4.56}, {"charges": "0/-1", "above_valence_band_eV": 4.07, "below_conduction_band_eV": 1.24}], "formation_energy_with_fermi_level_at_valence_band_top_eV": {"+1": 10.08, "0": 10.83, "-1": 14.9}, "formation_energy_with_fermi_level_in_mid_gap_eV": 10.83, "growth_for_these_energies": {"favours_the_defect": "most", "chemical_potentials_from_elements_at_0_K_eV": {"N": -1.03}, "in_equilibrium_with": ["N₂ gas at 1000 K and 1 bar"]}, "unpaired_electrons": {"+1": 0, "0": 1, "-1": 0}, "capture_of_a_carrier": {"charge_before": -1, "captures": "hole", "zero_phonon_line_eV": 4.06, "relaxation_energy_eV": 0.08, "mean_phonon_energy_meV": 120, "huang_rhys_factor": 0.7, "classical_barrier_to_nonradiative_capture_eV": 47.04, "emission_peak_if_radiative_eV": 3.98, "emission_width_at_300_K_eV": 0.24}}, "structure": {"origin_choice": 2, "cell": {"a": 3.56}, "sites": [["C", "8a", 0.125, 0.125, 0.125]], "relaxed_in": "r²SCAN", "starting_structure": "a measured one from the Crystallography Open Database"}, "ground_state": {"method": "r²SCAN", "program": "our DFT code", "energy_above_hull_meV_per_atom": 113, "magnetic_order": "none"}, "notes_on_the_results": {"notes": ["Charges from +1 to −3 were calculated, in a supercell of 128 atoms whose images lie 10.1 Å apart. There, at one mean-value k-point, away from Γ, VASP relaxed 13 defect structures with PBEsol, and then, with r²SCAN, the best at each charge that the defect held. A relaxation stops, often at its first step in the second functional, once it is predicted to gain under 4 meV more in the first or 8 meV in the second, and that gain is counted. One that runs out of steps may have up to 50 meV left. The size correction (after Kumagai and Oba) uses a static permittivity of 5.8.", "Aligned by the mean electrostatic potential, HSE06's valence-band top lies 0.60 eV below r²SCAN's, and its conduction-band bottom 0.38 eV above r²SCAN's, whose gap is 4.32 eV with the supercell's settings. Unless it is said below, a deep level stays put while those edges move, so its depth changes by that edge's shift.", "With r²SCAN, VASP also relaxed the states that are stable or nearly so in a larger supercell, of 280 atoms whose images lie 12.8 Å apart, and corrected them likewise. That changed their energies by −0.14 eV at +1, −0.27 eV at 0 and −0.42 eV at −1. The results include those changes, while the structures, the relaxation that follows a capture and any other state's energy are the first cell's. Counting from the valence-band top, the first cell alone gave (+1/0) at 0.87 eV; (0/−1) at 4.22 eV. A still larger cell might move (+1/0), (0/−1) and the formation energy by up to as much again, either way.", "At a charge of −1, it has 3 C at 1.27 to 1.37 Å. At a charge of 0, with one unpaired electron and 62% of the atoms' spin on one C, it has 3 C at 1.27 to 1.38 Å. At a charge of +1, it has 3 C at 1.26 to 1.39 Å.", "From its element at 0 K, whatever else that would form, it costs 1.03 eV less.", "At a charge of −1 the defect can capture a hole from the valence-band top, which frees 4.06 eV. The atoms then move, by 0.3 amu^½ Å in mass-weighted distance, and give 0.08 eV to phonons, so the emission peaks at 3.98 eV. By the forces that set off that motion, the phonons' mean energy is 120 meV, and so the Huang–Rhys factor is 0.7. That makes the band 0.24 eV wide at half its height in the cold, and 0.24 eV at 300 K. The two states' parabolas cross 47.0 eV up, which is the classical barrier to capture without light. Any error in HSE06's gap passes into these energies. Stiff modes rule the phonons' mean energy, so the Huang–Rhys factor is a lower bound. In our tests in GaN, this method's emission peaks were 0.15 to 0.9 eV too low.", "With the Fermi level at the valence-band top, the formation energy is 37.06 eV at a charge of −3. By these runs that charge is never stable, and in a larger cell the defect may not keep it.", "Each charge's spin was chosen at a k-point that splits degenerate levels, and in PBEsol unless another came close there, so a higher one may be the true one. Only its likeliest places were calculated, so a lower one may have been missed. Only the nearest neighbours are listed, so longer bonds may be left out. HSE06 often makes so wide a gap too narrow, by a few tenths of an eV or, in the widest, by over 2 eV, so levels may lie further from one edge or both than is given, and one just inside the true gap may be missed. The edges' error also passes into the formation energies of charged states, and of those with a shallow or localised carrier.", "The functionals r²SCAN, HSE06 and DD-RSH-CAM agree that this defect can turn positive (a donor level) or negative (an acceptor level), and that it is stable at a charge of +1, 0 and −1. A level counts here however deep it is, and needn't dope the crystal. Of the levels that can be compared, (+1/0) differs most: r²SCAN, HSE06 and DD-RSH-CAM put it 14%, 14% and 16% of the way up their gaps, and differ by 2% of the gap. These results aren't independent: each hybrid starts from r²SCAN's structures and spins and tries no other charge, and r²SCAN takes HSE06's band edges.", "Across a series of dopants between the atoms in this crystal, r²SCAN, HSE06 and DD-RSH-CAM mostly agree on the trend of the levels that all three give as values. Among 16 dopants, 144 pairs of those levels have the same charges and lie at least 5% of the gap apart in some functional, and all three put 138 of these pairs in the same order. That leaves out any level that one of them doesn't settle, on which they may agree less. On whether a dopant can turn positive, negative, both or neither anywhere in the gap, they agree for 16 of the 16 whose stable charges all three give.", "The remaining notes are on the crystal's structure and ground state.", "Another structure of this formula, a measured one (COD 1200018) in space group R-3m, whose strongest bonds, judged by their lengths, form layers, lies 113 meV per atom below the crystal."]}, "run_times": {"this_property": ["Our DFT code, r²SCAN single point (2 atoms, 9×9×9 k-mesh): 3 s on 4 vCPUs (AMD EPYC).", "Our DFT code, HSE06 single point with band energies (2 atoms, 432 k-points, bands at 2 k-points): 3 s on 16 vCPUs (Intel Xeon).", "Our DFT code, r²SCAN single point with band energies (2 atoms, 12×12×12 k-mesh, bands at 4 k-points): 2 s on 4 vCPUs (AMD EPYC).", "Our DFT code, r²SCAN DFPT Γ-point phonons, permittivity and Born charges with their ground state (2 atoms, 9×9×9 k-mesh, further k-points of its own for the field's response): 4 s on 4 vCPUs (AMD EPYC).", "pydefect, finite-size charge corrections, 17 runs: 2 to 4 s each on 4 vCPUs, summing to 40 s.", "Its runs, timed or not, include those on the perfect crystal, and any on an element, but not those behind its hull of competing phases."]}}